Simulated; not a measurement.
{"formula": "Ag2CuGaS4", "space_group": "I-4", "property": "orbital make-up of the electronic states", "method": {"name": "r²SCAN, with Löwdin's projections of the states", "program": "our DFT code", "known_error": "In our tests on 61 crystals, our DFT code and VASP agreed within 0.05 eV on a centre and 1 point on a share nine times in ten, but another choice of orbitals often changes a share by 10 to 60% of itself, and typically moves a centre by 0.1 eV, or by 0.3 for an early metal's d and 0.7 for a metal's p."}, "notes": ["Our DFT code projects the states on free atoms' orbitals, made orthogonal by Löwdin's method, and our own script averages over energy, so counts and shares are approximate.", "A shell's centre is the mean energy of the middle 80% of its filled states, over all its element's atoms, and its marks are the means around their 10% and 90% points. Its count includes its share of the bonds, so a formally empty shell has one too.", "Energies are from the Fermi level, and states are counted down to −12 eV, or −17 for Ga 4s, Ga 4p and S 3p. A shell may have gaps between its marks, so its centre is a mean and needn't be a level. Weight in a distant band can pull a mark far out, and the centre too.", "Densities of states are of both spins, and are converged to about 5%, except beside narrow peaks and in dips. Those at the Fermi level are averaged over about 0.1 eV, so beside a steep edge they take in its tail.", "The rest of the states lies in shells that aren't named, such as most elements' outer s, or in no orbital, as between the atoms. Most metals' empty p shells aren't projected on, so their neighbours' counts and shares take in part of that weight."], "caution": "The crystal's structure or ground state is in some doubt; see the notes after the results.", "structure": {"cell": {"a": 5.596, "c": 10.53}, "sites": [["Ag", "2a", 0, 0, 0], ["Ag", "2c", 0, 0.5, 0.25], ["Cu", "2b", 0, 0, 0.5], ["Ga", "2d", 0, 0.5, 0.75], ["S", "8g", 0.2158, 0.248, 0.624]], "relaxed_in": "r²SCAN", "starting_structure": "a calculated one from the Alexandria database"}, "values": {"filled_shells": {"Ag 4d": {"electrons_per_atom": 9.7, "centre_eV": -3.59, "lower_mark_eV": -4.8, "upper_mark_eV": -1.5}, "Cu 3d": {"electrons_per_atom": 9.5, "centre_eV": -2.45, "lower_mark_eV": -4.1, "upper_mark_eV": -0.8}, "Ga 4s": {"electrons_per_atom": 1.0, "centre_eV": -8.18, "lower_mark_eV": -13.8, "upper_mark_eV": -4.0}, "Ga 4p": {"electrons_per_atom": 1.7, "centre_eV": null, "lower_mark_eV": null, "upper_mark_eV": -1.5}, "S 3p": {"electrons_per_atom": 4.7, "centre_eV": -3.13, "lower_mark_eV": -5.5, "upper_mark_eV": -0.5}}, "states_at_the_fermi_level_per_eV_per_atom": 0.81, "mean_states_per_eV_per_atom_in_ranges_from_the_fermi_level": {"−1.5 to 0 eV": 0.85, "−0.3 to 0 eV": 0.72, "0 to 0.3 eV": 0.64, "0 to 1.5 eV": 0.17}, "shares_at_the_fermi_level_percent": {"S 3p": 64, "Cu 3d": 17, "Ag 4d": 16, "Ga 4p": 1, "the rest": 3}, "states_at_the_fermi_level_per_eV_per_atom_of_its_element": {"Ag 4d": 0.51, "Cu 3d": 1.07, "Ga 4s": 0.011, "Ga 4p": 0.05, "S 3p": 1.03}}, "ground_state": {"method": "r²SCAN", "program": "our DFT code", "energy_above_hull_meV_per_atom": 71, "magnetic_order": "ferromagnetic", "kind_of_order_is_decided_in_this_method": false}, "notes_on_the_results": {"notes": ["Part of Ga 4p lies far down, among the s bands, which pull its lower mark down to −13.0 eV, and can pull its centre too, which comes out at −6.62 eV, so neither is given as a value.", "Within 1.5 eV of the Fermi level the density of states, per eV and atom and averaged over about 0.1 eV, is highest (1.11) at −1.35 eV. Within 1.5 eV of the Fermi level it is lowest (0.000) at the upper end of that range.", "The remaining notes are on the crystal's structure and ground state.", "The magnetic order is undecided, since the lowest states are too close to rank with confidence. DFT often gives a metal weak moments that the real one lacks, so this one's may not be real."]}, "run_times": {"this_property": ["Our DFT code, r²SCAN single point with density of states, 3 runs (8 atoms, 13×13×13 k-mesh for the density of states, spin-polarised): from 68 s (7×7×7 k-mesh) to 3.7 min (11×11×11 k-mesh) on 16 vCPUs, summing to 7.3 min."]}}